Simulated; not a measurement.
{"formula": "CoSi64", "space_group": "P-43m", "property": "Bader charges", "method": {"name": "r²SCAN, with Bader's analysis of the density", "program": "our DFT code", "known_error": "In our tests on over 100 crystals, our DFT code's and VASP's mean charges of an element differed by 0.01 e in the median, and by about 0.3 e at most, in perchlorates, where our DFT code's match a calculation with all the electrons."}, "notes": ["Sites are numbered by element in the order of the structure's list, and are given only where an element's atoms differ by 0.05 e or more.", "A Bader charge is not an oxidation state: in a salt it's usually smaller, and in an alloy it also counts how the atoms share the space.", "Our own script averages the atoms' charges, and gives any maximum of the density on a bond between two like atoms of a non-metal or metalloid to those atoms.", "Electrons between the atoms, as in an electride, count as an atom's unless the density has a maximum there.", "The remaining notes are on the crystal's structure and ground state.", "r²SCAN puts the magnetic metals Cr, Fe and Co too low in energy beside many of their compounds, so one that has been made can seem unstable, most of all where that element is among its competing phases.", "r²SCAN can give a metal moments that are too large, or that the real one lacks, and can choose the wrong order."], "caution": "The crystal's structure or ground state is in some doubt; see the notes after the results.", "values": {"mean_charges_e": {"Co": 0.12, "Si": 0.0}, "charges_of_unlike_sites_e": {"Si1": -0.06, "Si2": 0.05, "Si3": 0.0, "Si4": 0.01, "Si5": -0.08, "Si6": 0.0, "Si7": 0.0, "Si8": 0.02, "Si9": 0.01}, "mean_basin_volumes_Å3": {"Co": 12.6, "Si": 20.0}}, "structure": {"cell": {"a": 10.887}, "sites": [["Co", "1a", 0, 0, 0], ["Si", "4e", 0.1271, 0.1271, 0.1271], ["Si", "4e", 0.2514, 0.2514, 0.2514], ["Si", "4e", 0.6249, 0.6249, 0.6249], ["Si", "4e", 0.7498, 0.7498, 0.7498], ["Si", "6f", 0.2493, 0, 0], ["Si", "6g", 0.2501, 0.5, 0.5], ["Si", "12h", 0.2495, 0.5, 0], ["Si", "12i", 0.1251, 0.1251, 0.6258], ["Si", "12i", 0.3753, 0.3753, 0.1246]], "relaxed_in": "r²SCAN", "starting_structure": "a calculated one from the Open Quantum Materials Database"}, "ground_state": {"method": "r²SCAN", "program": "our DFT code", "energy_above_hull_meV_per_atom": 43, "magnetic_order": "ferromagnetic", "kind_of_order_is_decided_in_this_method": false}, "notes_on_the_results": {"notes": ["The remaining notes are on the crystal's structure and ground state.", "The magnetic order is undecided, since the lowest states are too close to rank with confidence.", "A distortion to a lower symmetry shifts atoms by up to 0.01 Å, which is averaged out in the structure that is given."]}, "run_times": {"this_property": ["Our DFT code, r²SCAN single point with Bader charges (130 atoms, 128 k-points, spin-polarised): 20 min on 32 vCPUs (AMD EPYC)."]}}